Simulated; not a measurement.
{"formula": "FeBAs2O6", "space_group": "C2/c", "property": "effective masses", "method": {"name": "r²SCAN+U+rVV10 without spin–orbit coupling or phonons, as the bare bands' conductivity masses, averaged over each edge's carriers at 300 K", "program": "The DFT code and BoltzTraP2 26.3.1"}, "notes": ["The layers lie in the bc plane.", "A carrier's mass is the harmonic mean over directions.", "The distance to the next band is the least at one k-point, among the states within 0.1 eV of the edge.", "The moments are held in their order, which a real crystal may have lost at 300 K. Another order, even of nearly the same energy, can halve or double a heavy mass.", "Values are capped at 50 mₑ. A heavier mass is only rough, and the interpolation's noise can make it far too light.", "These masses can depend strongly on the U, and with the same U two codes differed by a quarter in one of our tests. Real carriers in such a crystal may hop as small polarons, which are left out.", "Coordinates of k are in the reciprocal axes of the conventional cell.", "The remaining notes are on the crystal's structure and ground state.", "In our tests on oxides, the gap in r²SCAN with a U missed measured ones by 0.5 eV on average, and was about as often too wide as too narrow.", "r²SCAN+U+rVV10 can choose the wrong magnetic order, or give one to a crystal that really has none."], "caution": "Some of these results are doubtful; see the notes after them.", "values": {"electron_mass_mₑ": 19, "electron_masses_by_direction_mₑ": {"at 3° from c": 10, "along b": 27, "at 3° from the normal to the bc plane": "over 50"}, "electron_mass_within_layers_mₑ": 15, "electron_density_of_states_mass_mₑ": 9.7, "effective_density_of_conduction_states_at_300_K_per_cm3": 7.6e+20, "conduction_bottom_at": "zone-boundary point k = (1, 0, 0)", "distance_to_the_next_conduction_band_of_its_spin_eV": 0.12, "hole_mass_mₑ": 5.3, "hole_masses_by_direction_mₑ": {"at 20° from a": 3.2, "along b": 6.6, "at 20° from the normal to the ab plane": 10}, "hole_mass_within_layers_mₑ": 5.9, "hole_density_of_states_mass_mₑ": 7.2, "effective_density_of_valence_states_at_300_K_per_cm3": 4.9e+20, "valence_top_at": "near k = (0.63, 0, −0.21)", "distance_to_the_next_valence_band_of_its_spin_eV": 0.06}, "structure": {"cell": {"a": 13.879, "b": 7.992, "c": 4.903, "beta": 110.89}, "sites": [["Fe", "4e", 0, 0.1146, 0.25], ["B", "4e", 0, 0.8013, 0.25], ["As", "8f", 0.1827, 0.3653, 0.1566], ["O", "8f", 0.0488, 0.2973, 0.0214], ["O", "8f", 0.0742, 0.0918, 0.6798], ["O", "8f", 0.1707, 0.4325, 0.492]], "relaxed_in": "r²SCAN+U+rVV10 (U = 2.5 eV on Fe)", "starting_structure": "a calculated one from the Alexandria database"}, "ground_state": {"method": "r²SCAN+U+rVV10", "program": "dft", "energy_above_hull_meV_per_atom": 139, "magnetic_order": "antiferromagnetic"}, "notes_on_the_results": {"notes": ["Electrons, whose edge lies at the zone-boundary point k = (1, 0, 0): 10.1 mₑ at 3° from c, 27.2 along b and 51 at 3° from the normal to the bc plane, with a harmonic mean of 19.3. Within the layers the mass runs from 10.1 mₑ along c to 27.2 along b, with a harmonic mean of 14.7. Their density-of-states mass, with all bands and valleys, is 9.70 mₑ. At the edge's own wavevector, the next band of its spin lies 0.22 eV higher. Among the states within 0.1 eV of the edge, that vertical distance falls to about 0.12 eV."], "on_the_method": {"known_error": "We have no test on magnets or on bands as narrow as its electrons' and holes', whose masses depend strongly on the functional and the U, and whose real carriers often hop as small polarons."}}, "run_times": {"this_property": ["r²SCAN+U+rVV10 single point with band energies, 6 runs (20 atoms, 144 k-points, spin-polarised): from 22 s (bands at 66 k-points) to 1.7 min (bands at 281 k-points) on 16 vCPUs (AMD EPYC), summing to 6.3 min.", "BoltzTraP2, band interpolation and Boltzmann transport (20 atoms, 12 bands, 449 irreducible k-points): 9 s on 4 vCPUs (AMD EPYC).", "Together these used 1.7 vCPU-hours."]}}